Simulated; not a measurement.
{"formula": "Pd14PtAg", "space_group": "Amm2", "property": "magnetic ground state among collinear orders", "method": {"name": "r²SCAN", "program": "dft", "known_error": "On metals with no moment on V to Ni or in an f shell in our tests, it told rightly whether a magnet has a net moment or is an antiferromagnet in 4 of 7, gave moments to 7 of 18 that have no magnetic order, and made weak magnets' moments several times too large. Its competing phases and elements may have used any of our builds. Put on one zero, their energies agreed within 0.13 meV per atom in nine of ten, but about one magnetic run in fifty ended in another state."}, "notes": ["The moments are spins alone, and a site's is that within a sphere whose radius is about 0.4 of its atom's shortest bond.", "A label such as Pd1 counts that element's sites, in the structure's order.", "The values with spin–orbit coupling rest on a further run, with no atom moved and the spins started along c. All the others leave it out.", "The magnetic orders were compared without spin–orbit coupling, which is strong on Pt, and can change which is lowest."], "caution": "Some of these results are doubtful; see the notes after them.", "structure": {"cell": {"a": 9.114, "b": 5.546, "c": 9.582}, "sites": [["Pd", "2a", 0, 0, 0], ["Pd", "2a", 0, 0, 0.5005], ["Pd", "4c", 0.2473, 0, 0.1666], ["Pd", "4c", 0.2511, 0, 0.6673], ["Pd", "4d", 0, 0.2502, 0.2501], ["Pd", "4e", 0.5, 0.2492, 0.0838], ["Pd", "8f", 0.2493, 0.2488, 0.9171], ["Pt", "2b", 0.5, 0, 0.8332], ["Ag", "2b", 0.5, 0, 0.3337]], "relaxed_in": "r²SCAN", "starting_structure": "a calculated one from the Alexandria database"}, "values": {"magnetic_order": "ferromagnetic", "kind_of_order_is_decided_in_this_method": true, "net_moment_μB_per_formula_unit": 5.8, "magnetisation_T": 0.28, "site_moments_μB": {"Pd1": 0.42, "Pd2": 0.43, "Pd3": 0.41, "Pd4": 0.4, "Pd5": 0.45, "Pd6": 0.34, "Pd7": 0.4, "Pt": 0.44}, "spin_polarisation_at_fermi_level_percent": -61, "with_spin_orbit": {"sizes_of_spin_moments_μB": {"Pd": {"from": 0.29, "to": 0.42}, "Pt": 0.36}, "net_spin_moment_μB_per_formula_unit": 5.15}, "without_it_on_the_same_k_points": {"sizes_of_spin_moments_μB": {"Pd": {"from": 0.33, "to": 0.44}, "Pt": 0.42}, "net_spin_moment_μB_per_formula_unit": 5.63}, "list_of_orders": [{"order": "parallel spins", "energy_meV_per_magnetic_atom": 0}, {"order": "no moments", "energy_meV_per_magnetic_atom": 10.7}]}, "ground_state": {"method": "r²SCAN", "program": "dft", "energy_above_hull_meV_per_atom": 25}, "notes_on_the_results": {"notes": ["By their coarse meshes of k-points, the list's energies can be several meV off.", "The polarisation is averaged over about 0.1 eV, and is negative since it favours the minority spin.", "DFT often gives a metal weak moments that the real one lacks, so this one's may not be real.", "This is the lowest state found from 13 collinear starts. The list's distances and energies, per Pd or Pt atom, are from rougher runs with fewer k-points, on the structure relaxed from parallel spins. With the two compared states relaxed and with the full k-points, the best other state lies 10.5 meV per Pd or Pt atom higher."]}}